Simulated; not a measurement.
{"title": "Diffusion of Ti through HfB₂, by Hf vacancies", "series": ["Guests in HfB₂, on the Hf site", "Ti in conducting borides, oxides and phosphides, on a metal's site"], "method": "Plane-wave PAW DFT in our DFT code, in a neutral periodic cell of the ideal crystal, of fixed size, at 0 K, with no zero-point energy or spin–orbit coupling. The learned potential PET-OMat-S 1.0 proposed starting structures, and gives none of the values. r²SCAN relaxed them with quicker settings: a 2×2×2 k-mesh, a smearing of 0.2 eV, coarser grids, larger cores for a host's late metals, and plane waves that fade out around 390 eV. r²SCAN's energies are single points at those structures, on a 5×5×5 mesh (interpolated from a coarser one) with that cutoff at 390 eV and a search for lower electronic and magnetic states, and are extrapolated from a smearing of 0.1 eV to none. PBEsol, RPBE and optB86b-vdW gave single points on the coarse mesh, with spin only where r²SCAN has moments and with those structures stretched to each one's own lattice, and take r²SCAN's correction for the mesh. HSE06 did likewise at r²SCAN's lattice, for r²SCAN's lowest form and highest saddle alone, though a hybrid on so coarse a mesh is unreliable in a conductor.", "search": "The potential found 13 forms and tried 52 paths between them. r²SCAN then made 12 relaxations, screened the saddles that could matter by single points, and made 6 climbing-image elastic bands, from bent starts. No saddle's vibrations were calculated. The search allows one vacancy, within 5.7 Å of the guest, and at most one host atom on a wrong site, so it leaves out clusters of vacancies. This is diffusion through the perfect lattice, while in a real film grain boundaries are often much faster.", "definitions": "The migration barrier is the highest saddle of the lowest path found on which the guest can travel without end, over the defect's lowest form. The pair has to travel as a whole, so the vacancy must also get round the guest, or leave it and come back. A binding energy is positive where the two attract. The activation energies are the highest saddle over the lone guest on its site, with and without the cost of making the vacancy, and hold at low temperature while few guests are paired. But where a vacancy costs less than the binding energy, most guests on these sites are paired in equilibrium, so the one with equilibrium vacancies counts from the pair, and equals the migration barrier. Clusters aren't allowed for. A guest that prefers another sort of site has to pay that difference too. A removed host atom goes to a reservoir at either of two limits. Each is where the host meets that pure element (hexagonal close-packed Hf; α-rhombohedral B) or, if that comes first, where the other element's vacancies cost nothing. Each method has its own limits, which are named as in r²SCAN. These are outer bounds, which ignore antisites, the host's other compounds and any that the guest would form. A relaxation volume is by how much the defect would swell the crystal at a fixed shape (which the bulk modulus also assumes), and directions are on the conventional cell's three axes.", "known_errors": "Against measurements, the main method's activation energies with equilibrium vacancies, taken at a pure element's chemical potential or midway between the two and not at these records' narrower limits, were 51% off on average (2.25 eV, and at worst 101% too high, for Mo in MoSi₂) for 10 cases in TiC, ZrC, NbC, NiAl, MoSi₂, TiSi₂, CoSi₂ and TiN, and 9 were too high. That misses our mark for the values. The other functionals erred alike. The cell's size and the search's limits explain a part. The rest, which wasn't tested, is probably that real samples are off stoichiometry, and diffuse by clusters of defects or along boundaries. So diffusion in a real film may be many decades faster. The barrier wasn't checked apart from the other terms. In tests, a final mesh 1.6 times as dense moved 9 barriers by 0.01 eV on average (0.4% of their size, and 0.03 eV at most), and 21 vacancies' formation energies by 0.03 eV on average (1.4% of their size, and 0.13 eV at most). Cells of twice the size moved 14 barriers by 0.09 eV on average (3.0% of their size, and 0.39 eV at most), and 12 vacancies' formation energies by 0.07 eV on average (2.3% of their size, and 0.29 eV at most). VASP in our DFT code's place moved 7 barriers by 0.01 eV on average (0.3% of their size, and 0.02 eV at most), and 4 vacancies' formation energies by 0.01 eV on average (0.3% of their size, and 0.02 eV at most). The search can miss a lower path or form. Of 53 routes that a test searched again, twice as hard and with other potentials, 4 ended with a saddle or a resting form over 0.1 eV lower, and 2 with one that much higher, by up to 23% of the barrier. Binding energies are less sure in proportion. The denser mesh moved 7 of them by 0.03 eV on average (9% of their size, and 0.06 eV at most), and the larger cells moved 10 by 0.04 eV (10%, and 0.14 eV at most).", "host": {"name": "HfB₂", "structure": "AlB₂ type", "space_group": "P6/mmm (191)", "r²SCAN lattice constants, Å": [3.137, 3.137, 3.479], "r²SCAN bulk modulus, GPa": 258, "supercell": "192 sites, at least 12.55 Å from their images", "formation energy, eV per atom": {"r²SCAN": -1.07, "PBEsol": -1.08, "RPBE": -0.98, "optB86b-vdW": -1.04}, "r²SCAN mean Bader charges, e": {"Hf": 1.7, "B": -0.85}, "r²SCAN chemical potentials, in eV from the pure elements'": {"Hf-rich": {"Hf": 0.0, "B": -1.6}, "B-rich": {"Hf": -3.21, "B": 0.0}}}, "values": {"migration barrier, eV": {"r²SCAN": 6.3, "PBEsol": 6.42, "RPBE": 6.02, "optB86b-vdW": 6.19, "HSE06": 6.53}, "vacancy's formation energy, eV": {"against pure Hf": {"r²SCAN": 4.62, "PBEsol": 5.1, "RPBE": 4.33, "optB86b-vdW": 4.76}, "Hf-rich": {"r²SCAN": 4.62, "PBEsol": 5.1, "RPBE": 4.33, "optB86b-vdW": 4.76}, "B-rich": {"r²SCAN": 1.41, "PBEsol": 1.86, "RPBE": 1.39, "optB86b-vdW": 1.63}}, "activation energy with equilibrium vacancies, eV": {"Hf-rich": {"r²SCAN": 10.92, "PBEsol": 11.51, "RPBE": 10.35, "optB86b-vdW": 10.94}, "B-rich": {"r²SCAN": 7.71, "PBEsol": 8.28, "RPBE": 7.42, "optB86b-vdW": 7.82}}, "binding energy of the lowest pair, eV": {"r²SCAN": 0.0, "PBEsol": 0.0, "RPBE": 0.0, "optB86b-vdW": 0.01}, "activation energy at a fixed concentration of vacancies, eV": {"r²SCAN": 6.3, "PBEsol": 6.41, "RPBE": 6.02, "optB86b-vdW": 6.19}, "r²SCAN binding energy of a pair 5.43 Å apart, partly with the quicker settings, eV": -0.04, "the path's highest hop that moves the guest": {"in which": "the guest moves 3.07 Å", "its top over the lowest pair, eV": {"r²SCAN": 5.67, "PBEsol": 5.8, "RPBE": 5.41, "optB86b-vdW": 5.6}}, "directions": "That barrier is for travel within the (0 0 1) plane or any equivalent. A vacancy that goes further than 5.7 Å from the guest wasn't tried, and might open more directions at that barrier.", "migration barrier in all three dimensions (an upper bound), eV": {"r²SCAN": 8.93, "PBEsol": 9.01, "RPBE": 8.43, "optB86b-vdW": 8.79}, "agreement": "r²SCAN, PBEsol, RPBE and optB86b-vdW put the migration barrier from 6.02 to 6.42 eV, a spread of 6% of r²SCAN's value."}, "rates": {"about": "Each is log₁₀ of a rate in s⁻¹, as ν exp(−E/kT) with that functional's energy. ν is 4.3 THz, the frequency in a sine-shaped well of the limiting hop's r²SCAN height, length and mass. That leaves out the entropy and the number of equivalent hops, which can add two or more decades, and an error of 0.1 eV is 0.75 decades at 400 °C.", "one pair's passages over the highest saddle": {"100 °C": {"r²SCAN": -72.5, "PBEsol": -74.0, "RPBE": -68.7, "optB86b-vdW": -71.0}, "400 °C": {"r²SCAN": -34.6, "PBEsol": -35.4, "RPBE": -32.5, "optB86b-vdW": -33.7}, "800 °C": {"r²SCAN": -17.0, "PBEsol": -17.5, "RPBE": -15.7, "optB86b-vdW": -16.4}}}, "the lowest form, in r²SCAN": {"form": "The guest is on a site of Hf, 0.02 Å from its centre. Empty site: Hf (3.5 Å from the guest).", "guest's nearest atoms' distances, Å": {"B": [2.47, 2.47, 2.47, 2.47, 2.47, 2.47, 2.49, 2.49, 2.49, 2.49, 2.49, 2.49], "Hf": [3.12, 3.12, 3.12, 3.12, 3.12, 3.12]}, "guest's Bader charge, e": 1.53, "guest's Bader volume, Å³": 9.0, "guest's moment, μB": 0.0, "relaxation volume, Å³": -6.6, "atoms around the guest (x y z from it, Å)": "B 1.55 -0.90 1.70; B 0.00 -1.80 1.70; B 0.00 1.79 1.70; B 1.55 0.90 1.70; B -1.56 0.90 1.70; B -1.56 -0.90 1.70; B 1.53 0.88 -1.76; B -1.53 -0.88 -1.76; B 0.00 1.77 -1.76; B 0.00 -1.77 -1.76; B 1.53 -0.88 -1.76; B -1.53 0.88 -1.76; Hf 3.12 0.00 -0.02; Hf 1.56 2.70 -0.02; Hf -1.56 -2.70 -0.02; Hf -1.56 2.70 -0.02; Hf 1.56 -2.70 -0.02; Hf -3.12 0.00 -0.02; Hf 0.00 0.00 3.46"}, "the highest saddle, in r²SCAN": {"on a hop in which": "an atom of Hf moves 3.05 Å", "that atom's nearest atoms' distances, Å": {"B": [2.16, 2.16, 2.29, 2.29, 2.72, 2.72, 2.73, 2.73], "Ti": [2.63]}, "guest's nearest atoms' distances, Å": {"B": [2.38, 2.38, 2.42, 2.42, 2.42, 2.42, 2.55, 2.55, 2.56, 2.56, 2.86, 2.86], "Hf": [2.63, 2.97, 2.97, 3.08, 3.09]}, "guest's Bader charge, e": 1.34, "guest's Bader volume, Å³": 9.3, "guest's moment, μB": 0.0, "relaxation volume, Å³": 0.1, "atoms around the guest (x y z from it, Å)": "B 0.00 1.62 -1.75; B 0.00 1.62 1.75; B 1.54 0.69 -1.73; B 1.54 0.69 1.73; B -1.54 0.69 -1.73; B -1.54 0.69 1.73; B 1.51 -1.14 -1.71; B 1.51 -1.14 1.71; B -1.52 -1.14 -1.71; B -1.52 -1.14 1.71; Hf 0.00 -2.63 0.00; B 0.00 -1.98 -2.07; B 0.00 -1.98 2.07; Hf 1.56 2.52 0.00; Hf -1.57 2.52 0.00; Hf 3.07 -0.24 0.00; Hf -3.08 -0.24 0.00"}, "path": {"about": "Energies here are r²SCAN's with the quicker settings, over form A, which is the lowest with the final ones. These hops can be repeated without end, and each round advances the guest by 1.57 Å along [0 1 0] on average.", "forms": {"A": {"energy, eV": 0.0, "form": "The guest is on a site of Hf, 0.02 Å from its centre. Empty site: Hf (3.5 Å from the guest)."}, "B": {"energy, eV": 0.05, "form": "The guest is on a site of Hf, 0.03 Å from its centre. Empty site: Hf (3.1 Å from the guest)."}}, "hops": [{"from": "B", "to": "B", "in which": "an atom of Hf moves 3.05 Å", "top, eV": 6.29}, {"from": "B", "to": "B", "in which": "the guest moves 3.07 Å", "top, eV": 5.66}]}, "run_times": ["r²SCAN relaxation of the perfect supercell, in our DFT code (192 atoms): 156 s on 16 vCPUs (AMD EPYC).", "r²SCAN single points at the full cutoff, on the fine mesh with a search for lower electronic states, and on the coarse mesh, in our DFT code, 2 runs (191 to 192 atoms): 618 to 820 s each on 32 vCPUs (AMD EPYC, Intel Xeon).", "single points in PBEsol, RPBE, optB86b-vdW, in our DFT code, 2 runs (191 to 192 atoms): 311 to 330 s each on 8 vCPUs (AMD EPYC).", "relaxations of a reference crystal or molecule in each functional, in our DFT code, 8 runs (2 to 36 atoms): 6 to 49 s each on 8 vCPUs (AMD EPYC).", "a search for forms and paths with the learned potential PET-OMat-S 1.0, which only proposes structures (191 atoms): 1,396 s on 8 vCPUs (AMD EPYC).", "a stretch of the search for the lowest path, which is many r²SCAN relaxations and elastic bands, in our DFT code (191 atoms): 291 s on one H100.", "r²SCAN single points at the full cutoff, on the fine mesh with a search for lower electronic states, and on the coarse mesh, in our DFT code, 6 runs (191 to 192 atoms): 45 to 63 s each on one H100.", "single points in PBEsol, RPBE, optB86b-vdW, in our DFT code, 2 runs (191 to 192 atoms): 11 to 39 s each on one H100.", "single points in HSE06, in our DFT code (191 atoms): 98 s on one H100.", "a search for single sites' forms with the learned potential PET-OMat-S 1.0, which only proposes structures, 2 runs (191 to 192 atoms): 103 to 1,089 s each on 4 vCPUs (AMD EPYC, Intel Xeon).", "r²SCAN relaxations of one site, in our DFT code, 2 runs (191 to 192 atoms): 166 to 432 s each on 8 vCPUs (AMD EPYC)."]}